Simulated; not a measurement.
{"formula": "Ta4Ru", "space_group": "I4/m", "property": "plasma frequency and Fermi velocity", "method": {"name": "r²SCAN", "program": "The DFT code and BoltzTraP2 26.3.1", "known_error": "In our tests on 28 metals, its plasma frequencies missed the measured ones by 13% in the median and were mostly too high, most of all in the magnets Fe and FeSn, at 1.7 and 2.6 times the measured."}, "notes": ["BoltzTraP2 interpolated the bands from 348 irreducible k-points. The sums over the Fermi surface are at 300 K, without spin–orbit coupling. The plasma frequency is Drude's, unscreened. All electrons are taken to have one mean free path λ, which isn't calculated. Correlations that make electrons heavier are left out."], "structure": {"cell": {"a": 7.291, "c": 3.2}, "sites": [["Ta", "8h", 0.2057, 0.4042, 0], ["Ru", "2a", 0, 0, 0]], "relaxed_in": "r²SCAN", "starting_structure": "a calculated one from the Alexandria database"}, "values": {"plasma_frequency_eV": 5.13, "rms_fermi_velocity_1e5_m_per_s": 5.5, "resistivity_times_mean_free_path_1e-16_ohm_m2": 11.2, "lowest_plasma_frequency_eV": 4.68, "highest_plasma_frequency_eV": 5.94, "resistivity_times_mean_free_path_along_best_axis_1e-16_ohm_m2": 8.07, "resistivity_times_mean_free_path_along_worst_axis_1e-16_ohm_m2": 13.9}, "ground_state": {"method": "r²SCAN", "program": "dft", "energy_above_hull_meV_per_atom": 8, "magnetic_order": "none"}, "notes_on_the_results": {"notes": ["The plasma frequency is 4.68 eV in the ab plane and 5.94 along c, with a root mean square of 5.13.", "The resistivity times λ is 13.9 × 10⁻¹⁶ Ω m² in the ab plane and 8.07 along c, with a harmonic mean of 11.2."]}, "run_times": {"this_property": ["r²SCAN single point with band energies, 3 runs (5 atoms, 648 k-points): from 12 s (bands at 143 k-points) to 16 s (bands at 348 k-points) on 4 vCPUs (AMD EPYC), summing to 43 s.", "BoltzTraP2, band interpolation and Boltzmann transport, 2 runs (5 atoms, 7 bands): 10 s (348 irreducible k-points) and 11 s (143 irreducible k-points) on 4 vCPUs (AMD EPYC).", "Together these used 4.3 vCPU-minutes."]}}